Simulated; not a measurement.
{"formula": "C15H8Cl4N2O", "space_group": "P-1", "property": "relaxed structure and formation energy", "method": {"name": "r²SCAN+rVV10", "program": "dft", "known_error": "On molecular and organic crystals with hydrogen in our tests, none with a Hubbard U, it put 14 formation energies 0.1 eV per atom below their measured enthalpies, and made volumes 5% too small, on average. Its competing phases and elements may have used any of our builds. Put on one zero, their energies agreed within 0.13 meV per atom in nine of ten, but about one magnetic run in fifty ended in another state."}, "notes": ["The hull is built from a list of measured and predicted phases of these elements, in the same method. Most of those were relaxed by a learned potential and then loosely by DFT, which in a few left the potential's cell as it was.", "The formation energy leaves out zero-point energy, which matters with so much hydrogen, and in our tests those of compounds rich in N–H bonds lay 0.06 to 0.19 eV per atom below their measured enthalpies.", "The cohesive energy is relative to free atoms, and not to free molecules.", "An organic compound can lie far above the hull and still keep, since its bonds change only over high barriers.", "The groups are judged by their atoms' distances, and leave out bonds to metals.", "A label such as C1 counts that element's sites, in the structure's order.", "The formation energy is relative to graphite, H₂ molecules, O₂ molecules, N₂ molecules and Cl₂ molecules.", "Our list of phases has no other structure of this formula, so none was compared.", "In a crystal of molecules, the gap in r²SCAN+rVV10 was typically 35 to 45% narrower than by G₀W₀ in our tests."], "values": {"formation_energy_eV_per_atom": -0.118, "energy_above_hull_meV_per_atom": 260, "cohesive_energy_eV_per_atom": 5.19, "band_gap_eV": 2.58, "gap_is_direct": false, "least_direct_gap_eV": 2.62, "density_g_per_cm3": 1.79, "volume_Å3_per_atom": 11.59, "magnetic_order": "none", "covalent_groups_of_non_metals_per_formula_unit": {"C15H8Cl4N2O": 1}, "dimensions_of_bonding": 0, "is_polar": false, "nearest_neighbours_Å": {"H–N": 1.05, "C–H": 1.08, "C–O": 1.24, "C–N": 1.3, "C–C": 1.38, "C–Cl": 1.72}, "neighbours": {"C1, C6, C8 and C11": "2 C at 1.38 to 1.41 Å (120 to 122° apart) and 1 Cl at 1.72 to 1.74 Å", "C2, C4, C5, C7 and C14": "1 H at 1.08 Å and 2 C at 1.38 to 1.40 Å (C–C–C 118 to 122°)", "C3": "3 C (1 at 1.39, 1 at 1.40 and 1 at 1.50 Å)", "C9, C12 and C13": "1 N at 1.30 to 1.37 Å and 2 C at 1.40 to 1.50 Å", "C10": "2 H at 1.09 and 1.10 Å (107° apart) and 2 C at 1.50 Å (C–C–C 114°)", "C15": "1 O at 1.24 Å, 1 N at 1.36 Å and 1 C at 1.47 Å", "H1, H2, H3, H4, H5, H6 and H7": "1 C at 1.08 to 1.10 Å", "H8": "1 N at 1.05 Å, facing 1 O at 1.69 Å (N–H···O 176°)", "O": "1 C at 1.24 Å", "N1": "2 C at 1.30 and 1.37 Å (119° apart)", "N2": "1 H at 1.05 Å and 2 C at 1.36 and 1.37 Å (C–N–C 123°)", "Cl1, Cl2, Cl3 and Cl4": "1 C at 1.72 to 1.74 Å"}, "lowest_mixture_of_other_formulas": [{"formula": "C", "share_of_atoms": 0.461}, {"formula": "NH4Cl", "space_group": "P-43m", "share_of_atoms": 0.4, "formation_energy_eV_per_atom": -0.706, "structure_is_from": "the Materials Project"}, {"formula": "C2Cl6", "space_group": "Pnma", "share_of_atoms": 0.089, "formation_energy_eV_per_atom": -0.301, "structure_is_from": "the Materials Project"}, {"formula": "CO2", "space_group": "Pa-3", "share_of_atoms": 0.05, "formation_energy_eV_per_atom": -1.384, "structure_is_from": "the Materials Project"}], "energy_above_that_mixture_meV_per_atom": 260}, "structure": {"cell": {"a": 7.342, "b": 8.104, "c": 11.832, "alpha": 83.64, "beta": 86.11, "gamma": 84.71}, "sites": [["C", "2i", 0.0634, 0.0994, 0.124], ["C", "2i", 0.0877, 0.6971, 0.0066], ["C", "2i", 0.0992, 0.8107, 0.9096], ["C", "2i", 0.0771, 0.329, 0.9324], ["C", "2i", 0.1906, 0.4161, 0.5973], ["C", "2i", 0.1963, 0.3629, 0.4902], ["C", "2i", 0.231, 0.1215, 0.0653], ["C", "2i", 0.2346, 0.238, 0.9699], ["C", "2i", 0.2482, 0.5722, 0.6114], ["C", "2i", 0.2787, 0.8344, 0.8445], ["C", "2i", 0.259, 0.4657, 0.3944], ["C", "2i", 0.2919, 0.7708, 0.7294], ["C", "2i", 0.3186, 0.6702, 0.5152], ["C", "2i", 0.3221, 0.6179, 0.4066], ["C", "2i", 0.3802, 0.8751, 0.6355], ["H", "2i", 0.0847, 0.4216, 0.8592], ["H", "2i", 0.1412, 0.3379, 0.6712], ["H", "2i", 0.2118, 0.6255, 0.0343], ["H", "2i", 0.3055, 0.9657, 0.8322], ["H", "2i", 0.3542, 0.0497, 0.0938], ["H", "2i", 0.389, 0.7679, 0.8938], ["H", "2i", 0.3739, 0.6956, 0.3332], ["H", "2i", 0.4433, 0.8889, 0.4621], ["O", "2i", 0.4478, 0.0057, 0.6494], ["N", "2i", 0.2337, 0.6279, 0.7172], ["N", "2i", 0.3828, 0.8182, 0.5315], ["Cl", "2i", 0.0587, 0.9554, 0.2441], ["Cl", "2i", 0.1245, 0.171, 0.4737], ["Cl", "2i", 0.2577, 0.4029, 0.2599], ["Cl", "2i", 0.4434, 0.272, 0.8957]], "relaxed_in": "r²SCAN+rVV10", "before_relaxation": {"source": "a measured one from the Crystallography Open Database", "space_group": "P-1", "cell": {"a": 7.715, "b": 8.206, "c": 11.972, "alpha": 83.77, "beta": 84.36, "gamma": 84.3}, "sites": [["C", "2i", 0.07, 0.0995, 0.1279], ["C", "2i", 0.0711, 0.7057, 0.0027], ["C", "2i", 0.0845, 0.8167, 0.9056], ["C", "2i", 0.09, 0.3203, 0.9393], ["C", "2i", 0.1891, 0.4266, 0.5954], ["C", "2i", 0.1994, 0.3725, 0.4901], ["C", "2i", 0.2328, 0.1248, 0.0708], ["C", "2i", 0.2392, 0.238, 0.9767], ["C", "2i", 0.2456, 0.5778, 0.6094], ["C", "2i", 0.2583, 0.8441, 0.8411], ["C", "2i", 0.268, 0.471, 0.3953], ["C", "2i", 0.2819, 0.7756, 0.7279], ["C", "2i", 0.3206, 0.6717, 0.5149], ["C", "2i", 0.3302, 0.6185, 0.4072], ["C", "2i", 0.3754, 0.8778, 0.634], ["H", "2i", 0.0963, 0.3941, 0.8747], ["H", "2i", 0.144, 0.3613, 0.6578], ["H", "2i", 0.1717, 0.6485, 0.0288], ["H", "2i", 0.2706, 0.9614, 0.8296], ["H", "2i", 0.3343, 0.0672, 0.0955], ["H", "2i", 0.3507, 0.7934, 0.8862], ["H", "2i", 0.3779, 0.682, 0.3448], ["H", "2i", 0.4289, 0.8757, 0.4739], ["O", "2i", 0.4408, 0.004, 0.6487], ["N", "2i", 0.2257, 0.6358, 0.7161], ["N", "2i", 0.3827, 0.8183, 0.5316], ["Cl", "2i", 0.0643, 0.9562, 0.2473], ["Cl", "2i", 0.1259, 0.1839, 0.4731], ["Cl", "2i", 0.2737, 0.4078, 0.2607], ["Cl", "2i", 0.4406, 0.2752, 0.9044]]}}, "measured": ["Measured at 298 K: a = 7.715 Å, b = 8.206 Å, c = 11.972 Å, α = 83.77°, β = 84.36° and γ = 84.30° (Zhang et al., Acta Crystallographica E, 2012; COD 2235982). The relaxed volume is 6.9% smaller. In the measured cell, the relaxed fractional coordinates put every atom but H within 0.18 Å of its measured place, and every H within 0.36 Å. A measured place of H is often rough, above all where it was found with X-rays, which hardly see H and put it too near the atom that it is bonded to."], "notes_on_the_results": {"notes": ["DFT reaches this structure both by itself and after a learned potential has taken the relaxation's first steps. No distortion of lower symmetry was looked for, except any that an order of spins or orbitals brings, so the crystal may be unstable against one.", "Its volume ends 7% smaller than in the measured structure from which it began. The calculation leaves out thermal and zero-point expansion.", "The strongest bonds, judged by their lengths, form separate C₁₅H₈ON₂Cl₄ groups, and the shortest contact between those is H–O at 1.69 Å. Between atoms other than H it is O–N at 2.73 Å.", "No moments survive from a start with parallel spins.", "The band gap is indirect, from the zone-boundary point k = (0, 0.5, 0) to a point near k = (−0.43, 0.24, 0.22). The least direct gap lies at a point near k = (0.3, −0.4, 0). Here k is in the reciprocal axes of the conventional cell."]}, "run_times": {"relaxation_and_ground_state": ["The learned potential PET-MAD, first guess at the structure, which DFT may not use (60 atoms): 42 s on 4 vCPUs (AMD EPYC).", "r²SCAN+rVV10 single point, 2 runs (60 atoms, 18 k-points, spin-polarised): 32 to 38 s each on 16 vCPUs (Intel Xeon).", "r²SCAN+rVV10 relaxation, 5 runs (60 atoms): from 14 s (18 k-points, 2 steps) to 1.8 min (18 k-points, 15 steps) on 16 vCPUs (Intel Xeon), summing to 3.8 min.", "r²SCAN+rVV10 single point with band energies, 3 runs (60 atoms, 18 k-points): from 17 s (bands at 15 k-points) to 67 s (bands at 86 k-points) on 16 vCPUs (Intel Xeon), summing to 2.1 min.", "Together these used 1.9 vCPU-hours."]}}